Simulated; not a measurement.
{"formula": "V3MnRu4", "space_group": "R-3m", "property": "electric field gradients and quadrupole couplings", "method": {"name": "r²SCAN", "program": "dft", "known_error": "In our tests on 74 crystals, none a known magnet or with a U, 83 quadrupole couplings lay typically 10% from the measured ones, but small ones can be far off, and in four salts with nearly degenerate d orbitals Fe's Mössbauer splittings were mostly 1.6 to 3 times too large."}, "notes": ["The gradients are for atoms at rest. Vzz is the tensor's principal value of largest size. A coupling is the size of eQVzz/h, for the isotope's tabulated quadrupole moment Q (Stone, IAEA, INDC(NDS)-0833, 2021). A site's number counts its element's sites in the structure's order.", "The gradients are those of the magnetic state, whose order, uneven filling of the orbitals or slight distortion can give a site a gradient or an asymmetry that the structure's symmetry forbids. Where it makes a site's atoms differ, the largest is given. An NQR line leaves out the hyperfine field of that order, which would split it.", "The remaining notes are on the crystal's structure and ground state.", "r²SCAN can give a metal moments that are too large, or that the real one lacks, and can choose the wrong order."], "caution": "Some of these results are doubtful; see the notes after them.", "values": {"sites": {"V1": {"Vzz_1e21_V_per_m2": -0.19, "asymmetry": 0.0, "Vzz_axis": "along c (towards a neighbouring Ru)", "isotope": "51V", "quadrupole_coupling_size_MHz": 0.233, "highest_NQR_line_MHz": 0.05}, "V2": {"Vzz_1e21_V_per_m2": 0.36, "asymmetry": 0.0, "Vzz_axis": "along c (towards a neighbouring Ru)", "isotope": "51V", "quadrupole_coupling_size_MHz": 0.449, "highest_NQR_line_MHz": 0.096}, "Mn": {"Vzz_1e21_V_per_m2": 0.02}, "Ru1": {"Vzz_1e21_V_per_m2": 2.59, "asymmetry": 0.0, "isotope": "101Ru", "quadrupole_coupling_size_MHz": 28.8, "highest_NQR_line_MHz": 8.63}, "Ru2": {"Vzz_1e21_V_per_m2": -1.19, "asymmetry": 0.0, "isotope": "101Ru", "quadrupole_coupling_size_MHz": 13.2, "highest_NQR_line_MHz": 3.96}}}, "structure": {"cell": {"a": 4.24, "c": 20.687}, "sites": [["V", "3a", 0, 0, 0], ["V", "6c", 0, 0, 0.246], ["Mn", "3b", 0, 0, 0.5], ["Ru", "6c", 0, 0, 0.121], ["Ru", "6c", 0, 0, 0.3712]], "relaxed_in": "r²SCAN", "starting_structure": "a guess, made by putting other elements into another crystal's structure, and relaxing or resizing it with learned potentials"}, "ground_state": {"method": "r²SCAN", "program": "dft", "energy_above_hull_meV_per_atom": 0, "magnetic_order": "antiferromagnetic"}, "notes_on_the_results": {"notes": ["At V1, a coarser mesh of k-points changes the gradient by 8%.", "By Löwdin's projections, V1's d orbitals hold 3.79 electrons, and dxy + dx²−y² − (dxz + dyz)/2 − dz² is −0.02, with z along the axis of Vzz; V2's d orbitals hold 3.81 electrons, and dxy + dx²−y² − (dxz + dyz)/2 − dz² is +0.02, with z along the axis of Vzz. These counts move charge from anions to cations, so they compare only between sites with like neighbours, and to about 0.03 electron. A positive imbalance makes Vzz more positive, but uneven p orbitals, which aren't counted, often outweigh it.", "At Mn, Ru1 and Ru2, a coarser mesh of k-points may change the gradient by up to a quarter, or by 0.04 × 10²¹ V/m² where it is small.", "At Mn the asymmetry comes out as 0.00, and 55Mn's coupling and highest NQR line as 0.147 and 0.044 MHz. Only Vzz is given as a value, and it shows only that the gradient is near zero, since in a metal so small a one may be mostly the k-mesh's noise."]}, "run_times": {"this_property": ["r²SCAN single point with electric field gradients, 2 runs (16 atoms, spin-polarised): 25 s (432 k-points) and 41 s (1,024 k-points) on 16 vCPUs (AMD EPYC).", "r²SCAN single point (16 atoms, 432 k-points, spin-polarised): 31 s on 16 vCPUs (AMD EPYC).", "Together these used 26 vCPU-minutes."]}}